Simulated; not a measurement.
{"material": "Ti(0001) on ZnF₂(100) (rutile structure)", "family": "metal films on ceramics with which they would react", "design": {"metal": "Ti(0001)", "substrate": "ZnF2(100)"}, "interface": "Ti(0001) on ZnF₂(100) (rutile structure)", "metal_structure": "hcp", "model": "A clean film on a clean face, at 0 K. It is strained to a common cell with at least six of its atoms to a layer, and never to a smaller one or a multiple of that, even where the two lattices match, so it usually meets the face at many different sites. The work of adhesion is the work to part them, or twice the metal's surface energy if that is less. The contact angle follows from it by the Young–Dupré equation.", "method": "r²SCAN+rVV10 with PAW at 450 eV, in the DFT code. The learned potential PET-MAD searched for the face's reconstruction and the film's placing, and DFT relaxed the lowest that it found, with the ceramic's lower half held and the film's outer layers rigid. There is no dipole correction. Each material's crystal and surface energy, and an insulator's band edges, were calculated once beforehand, and aren't among this design's timed runs.", "check_against_measurements": {"summary": "This method failed its check. On 45 pairs that would react, changes in the work of adhesion were 1.3 J/m² from those of liquid drops, mostly read at second hand, where 0.45 was allowed and predicting none gives 0.94. Under half of the large changes had the right sign. The drops' works were divided by 0.78, for temperature. A real drop lies on the products of its reaction, while this film lies on the unreacted crystal. The angle was not scored, and the height and any barrier are unchecked.", "properties": {}}, "caution": "Some of these results are doubtful; see the notes after them.", "work_of_adhesion_J_per_m2": 3.27, "work_to_part_J_per_m2": 3.27, "work_to_part_before_sides_relax_J_per_m2": 6.82, "work_to_part_by_PET_MAD_J_per_m2": 2.94, "contact_angle_degrees": 69, "metal_surface_energy_J_per_m2": 2.4, "ceramic_surface_energy_mean_of_both_faces_J_per_m2": 0.8, "first_layer_above_highest_ceramic_atom_angstrom": 1.2, "first_layer_to_nearest_ceramic_atom": {"Ti–F": {"least_angstrom": 1.95, "mean_angstrom": 2.04}, "Ti–Zn": {"least_angstrom": 2.62, "mean_angstrom": 2.86}}, "in_the_top_angstrom_of_a_cell_of_the_bare_face": "1 F and 1 Zn", "area_angstrom2": 73.0, "film_principal_strains": [0.0105, -0.0268], "angle_as_laid_between_film_shortest_in_plane_bond_and_face_shortest_repeat_degrees": 18.5, "k_mesh": [4, 3, 1], "electron_barrier_with_HSE06_edges_eV": 1.2, "ceramic_HSE06_gap_on_its_mesh_eV": 6.19, "barrier_range_over_the_middle_atoms_eV": 0.31, "barrier_definition": "The bulk's HSE06 conduction edge, lined up on the electrostatic potential at the slab's middle atoms, less the slab's r²SCAN+rVV10 Fermi level. The range is the span of those atoms' line-ups. That span is between single sites of a thin, relaxed slab, and isn't the mean's error. In 173 test designs the innermost atoms alone moved the mean by at most about 0.25 eV.", "bulk_HSE06_and_r2SCAN_edges_seconds_on_16_CPUs": 20, "crystals": ["ZnF₂ is indexed in P42/mnm, with a = 4.683 Å, c = 3.118 Å, as DFT relaxed it. It started from the Crystallography Open Database's entry 2103615, which PET-MAD relaxed first."], "structure_relaxed_by_PET_MAD": {"cell_angstrom": [[-4.683, -6.237, 0.0], [9.366, -3.118, 0.0], [0.0, 0.0, 28.519]], "elements": ["F", "F", "F", "F", "F", "Zn", "Zn", "Zn", "Zn", "Zn", "F", "F", "F", "F", "F", "F", "F", "F", "F", "F", "Zn", "Zn", "Zn", "Zn", "Zn", "F", "F", "F", "F", "F", "F", "F", "F", "F", "F", "Zn", "Zn", "Zn", "Zn", "Zn", "F", "F", "F", "F", "F", "F", "F", "F", "F", "F", "Zn", "Zn", "Zn", "Zn", "Zn", "F", "F", "F", "F", "F", "Ti", "Ti", "Ti", "Ti", "Ti", "Ti", "Ti", "Ti", "Ti", "Ti", "Ti", "Ti", "Ti", "Ti", "Ti", "Ti", "Ti", "Ti", "Ti", "Ti", "Ti", "Ti", "Ti", "Ti", "Ti", "Ti", "Ti", "Ti", "Ti", "Ti", "Ti", "Ti", "Ti", "Ti", "Ti", "Ti", "Ti", "Ti", "Ti", "Ti"], "positions_angstrom": [[1.719, -6.24, 5.5], [-2.964, -6.24, 5.5], [1.719, -3.122, 5.5], [6.402, -6.24, 5.5], [6.402, -3.122, 5.5], [2.293, -4.681, 6.48], [-2.39, -4.681, 6.48], [2.293, -1.563, 6.48], [6.976, -4.681, 6.48], [2.293, -7.799, 6.48], [3.378, -6.238, 7.346], [-1.305, -6.238, 7.346], [3.378, -3.12, 7.346], [-1.305, -3.12, 7.346], [8.061, -3.12, 7.346], [0.972, -4.678, 7.964], [5.655, -7.797, 7.964], [0.972, -1.56, 7.964], [5.655, -4.678, 7.964], [0.972, -7.797, 7.964], [4.681, -6.237, 8.852], [-0.002, -6.237, 8.852], [4.681, -3.119, 8.852], [-0.002, -3.119, 8.852], [9.364, -3.119, 8.852], [3.76, -4.678, 9.776], [-0.923, -4.678, 9.776], [3.76, -1.559, 9.776], [-0.923, -1.559, 9.776], [3.76, -7.796, 9.776], [1.438, -6.227, 10.27], [-3.259, -6.207, 10.302], [1.422, -3.113, 10.306], [6.082, -6.243, 10.352], [6.077, -3.139, 10.306], [2.382, -4.686, 11.16], [-2.316, -4.664, 11.232], [2.311, -1.529, 11.161], [7.016, -4.711, 11.198], [2.303, -7.781, 11.143], [3.226, -6.259, 12.245], [-1.48, -6.228, 12.25], [3.141, -3.088, 12.252], [-1.423, -3.133, 12.3], [7.793, -3.113, 12.177], [0.879, -4.734, 12.488], [5.47, -7.851, 12.556], [0.792, -1.53, 12.561], [5.497, -4.601, 12.627], [0.782, -7.72, 12.531], [4.768, -6.238, 13.57], [-0.008, -6.172, 13.616], [4.597, -2.957, 13.607], [0.292, -3.2, 13.597], [9.171, -3.146, 13.551], [2.772, -5.133, 14.809], [-2.614, -4.404, 14.802], [2.09, -0.47, 14.799], [-1.996, -2.008, 14.788], [2.114, -7.832, 14.785], [0.477, -7.609, 15.998], [1.254, -4.616, 15.978], [-2.307, -8.18, 16.03], [3.357, -6.815, 16.02], [4.183, -4.163, 16.032], [5.312, -8.939, 16.031], [6.107, -6.131, 16.09], [2.504, -9.585, 15.764], [8.029, -8.488, 15.989], [8.936, -5.477, 16.102], [0.79, -9.187, 18.186], [1.657, -6.312, 18.207], [2.605, -3.553, 18.266], [3.547, -8.532, 18.216], [4.473, -5.748, 18.353], [5.495, -10.671, 18.302], [6.395, -7.856, 18.345], [7.3, -5.005, 18.331], [-1.112, -6.978, 18.264], [9.142, -7.228, 18.289], [0.516, -7.483, 20.706], [1.452, -4.677, 20.706], [-2.294, -8.107, 20.706], [3.326, -6.86, 20.706], [4.262, -4.053, 20.706], [5.199, -9.042, 20.706], [6.135, -6.236, 20.706], [2.389, -9.666, 20.706], [8.008, -8.419, 20.706], [8.945, -5.612, 20.706], [0.828, -9.146, 23.019], [1.765, -6.34, 23.019], [2.701, -3.533, 23.019], [3.638, -8.523, 23.019], [4.574, -5.716, 23.019], [5.511, -10.706, 23.019], [6.448, -7.899, 23.019], [7.384, -5.093, 23.019], [-1.045, -6.964, 23.019], [9.257, -7.275, 23.019]]}, "structure_relaxed_by_DFT": {"cell_angstrom": [[-4.683, -6.237, 0.0], [9.366, -3.118, 0.0], [0.0, 0.0, 28.519]], "elements": ["F", "F", "F", "F", "F", "Zn", "Zn", "Zn", "Zn", "Zn", "F", "F", "F", "F", "F", "F", "F", "F", "F", "F", "Zn", "Zn", "Zn", "Zn", "Zn", "F", "F", "F", "F", "F", "F", "F", "F", "F", "F", "Zn", "Zn", "Zn", "Zn", "Zn", "F", "F", "F", "F", "F", "F", "F", "F", "F", "F", "Zn", "Zn", "Zn", "Zn", "Zn", "F", "F", "F", "F", "F", "Ti", "Ti", "Ti", "Ti", "Ti", "Ti", "Ti", "Ti", "Ti", "Ti", "Ti", "Ti", "Ti", "Ti", "Ti", "Ti", "Ti", "Ti", "Ti", "Ti", "Ti", "Ti", "Ti", "Ti", "Ti", "Ti", "Ti", "Ti", "Ti", "Ti", "Ti", "Ti", "Ti", "Ti", "Ti", "Ti", "Ti", "Ti", "Ti", "Ti"], "positions_angstrom": [[1.719, -6.24, 5.5], [-2.964, -6.24, 5.5], [1.719, -3.122, 5.5], [6.402, -6.24, 5.5], [6.402, -3.122, 5.5], [2.293, -4.681, 6.48], [-2.39, -4.681, 6.48], [2.293, -1.563, 6.48], [6.976, -4.681, 6.48], [2.293, -7.799, 6.48], [3.378, -6.238, 7.346], [-1.305, -6.238, 7.346], [3.378, -3.12, 7.346], [-1.305, -3.12, 7.346], [8.061, -3.12, 7.346], [0.972, -4.678, 7.964], [5.655, -7.797, 7.964], [0.972, -1.56, 7.964], [5.655, -4.678, 7.964], [0.972, -7.797, 7.964], [4.681, -6.237, 8.852], [-0.002, -6.237, 8.852], [4.681, -3.119, 8.852], [-0.002, -3.119, 8.852], [9.364, -3.119, 8.852], [3.76, -4.678, 9.776], [-0.923, -4.678, 9.776], [3.76, -1.559, 9.776], [-0.923, -1.559, 9.776], [3.76, -7.796, 9.776], [1.466, -6.233, 10.208], [-3.235, -6.206, 10.241], [1.448, -3.111, 10.236], [6.104, -6.236, 10.282], [6.11, -3.131, 10.245], [2.369, -4.689, 11.171], [-2.328, -4.657, 11.247], [2.299, -1.525, 11.173], [6.997, -4.704, 11.22], [2.301, -7.778, 11.176], [3.22, -6.248, 12.201], [-1.494, -6.227, 12.211], [3.121, -3.09, 12.203], [-1.453, -3.119, 12.234], [7.789, -3.11, 12.171], [0.834, -4.719, 12.424], [5.437, -7.826, 12.491], [0.771, -1.528, 12.507], [5.469, -4.586, 12.578], [0.744, -7.729, 12.465], [4.799, -6.212, 13.571], [0.007, -6.164, 13.602], [4.548, -2.925, 13.614], [0.322, -3.184, 13.609], [9.202, -3.127, 13.549], [2.764, -5.183, 14.726], [-2.543, -4.376, 14.715], [2.089, -0.443, 14.764], [-1.987, -2.011, 14.729], [2.102, -7.862, 14.708], [0.48, -7.617, 15.966], [1.278, -4.626, 15.909], [-2.308, -8.173, 15.979], [3.335, -6.848, 15.939], [4.173, -4.188, 15.987], [5.297, -8.945, 16.015], [6.118, -6.165, 16.054], [2.5, -9.623, 15.748], [8.042, -8.476, 15.947], [8.954, -5.461, 16.055], [0.761, -9.227, 18.132], [1.637, -6.282, 18.118], [2.57, -3.537, 18.193], [3.463, -8.563, 18.137], [4.431, -5.782, 18.259], [5.469, -10.663, 18.256], [6.372, -7.879, 18.257], [7.255, -5.011, 18.236], [-1.155, -6.976, 18.195], [9.124, -7.222, 18.193], [0.543, -7.503, 20.611], [1.479, -4.697, 20.611], [-2.267, -8.127, 20.611], [3.352, -6.88, 20.611], [4.289, -4.073, 20.611], [5.226, -9.062, 20.611], [6.162, -6.256, 20.611], [2.416, -9.686, 20.611], [8.035, -8.439, 20.611], [8.972, -5.632, 20.611], [0.855, -9.166, 22.924], [1.791, -6.36, 22.924], [2.728, -3.553, 22.924], [3.665, -8.543, 22.924], [4.601, -5.736, 22.924], [5.538, -10.726, 22.924], [6.474, -7.919, 22.924], [7.411, -5.113, 22.924], [-1.018, -6.984, 22.924], [9.284, -7.295, 22.924]]}, "notes_on_the_results": {"warnings": ["This interface has reacted: the film has pulled 2 F out of place, breaking each one's shortest bond to the ceramic. So these works are not those of an intact interface.", "The ceramic's highest atom, from which the height is taken, is one F that stands 0.22 Å higher than the top of the bare face. It needn't have risen alone.", "Relaxed from where they part, the two sides would give 3.47 J/m². The work to part is less, since a side lies lower when it's relaxed as it was first made.", "The ceramic itself would cleave for less than the work of adhesion, at 1.60 J/m².", "By PET-MAD's energies of known phases, these two would react, by 0.49 eV an atom. This is their contact before any new phase has grown."]}, "run_times": ["search of a film's placings with PET-MAD (100 atoms): 106 s on 16 vCPUs (AMD EPYC).", "r²SCAN+rVV10 relaxation of a slab, 6 runs (40 to 100 atoms): 28 to 595 s each on 16 vCPUs (AMD EPYC).", "r²SCAN+rVV10 levels of a slab (100 atoms): 69 s on 16 vCPUs (AMD EPYC)."]}